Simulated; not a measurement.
{"formula": "BeZnGe2As4", "space_group": "I-42m", "property": "point defect", "of": {"defect": "Li on Be's site"}, "method": {"name": "HSE06 supercell at one k-point, with the atoms held where r²SCAN left them after a search in PBEsol, and corrected for its size", "program": "VASP 6.6.1, with our DFT code for the band gap and the permittivities, our DFT code for the step to the valence-band top, and pydefect 0.10.1 for the correction", "known_error": "Only two deep acceptors' levels were checked, which were 0.06 and 0.13 eV deeper than measured; those tests had no host whose gap r²SCAN closes. Any check of this hybrid's levels against measurement, here or in the notes, used r²SCAN's step from the supercell's highest filled level to the valence-band top. None was repeated with the hybrid's own step, which is used here. That step is calculated in our DFT code, and is taken to be the same in VASP."}, "notes": ["Charges from +1 to −1 were calculated, in a supercell of 48 atoms whose images lie 10.3 Å apart. There, at one mean-value k-point, away from Γ, VASP relaxed eight defect structures with PBEsol, and then, with r²SCAN, the best at each charge that the defect held. A relaxation stops, often at its first step in the second functional, once it is predicted to gain under 4 meV more in the first or 8 meV in the second, and that gain is counted. One that runs out of steps may have up to 50 meV left. The size correction (after Kumagai and Oba) uses a static permittivity of 12.9 to 13.2 by axis, from our DFT code's perturbation theory with r²SCAN. That functional gives this crystal a direct gap of only 0.35 eV, so the permittivity is a rough one, from a coarse k-mesh that avoids the points of high symmetry.", "Only the nearest neighbours are listed, so longer bonds may be left out."], "caution": "Some of these results are doubtful; see the notes after them.", "values": {"host_band_gap_eV": 0.46, "stable_charges": [0, -1], "transition_levels": [{"charges": "0/-1", "above_valence_band_eV": null, "below_conduction_band_eV": null}]}, "structure": {"cell": {"a": 5.536, "c": 10.987}, "sites": [["Be", "2a", 0, 0, 0], ["Zn", "2b", 0, 0, 0.5], ["Ge", "4d", 0, 0.5, 0.25], ["As", "8i", 0.2367, 0.2367, 0.1157]], "relaxed_in": "r²SCAN", "starting_structure": "a calculated one from the Alexandria database"}, "ground_state": {"method": "r²SCAN", "program": "our DFT code", "energy_above_hull_meV_per_atom": 15, "magnetic_order": "none"}, "notes_on_the_results": {"notes": ["VASP then ran HSE06 on two of the defect's structures and on the perfect cell, with the atoms held. Those are the states that were stable in r²SCAN or might become so, and the hybrid hasn't tested any other charge. The valence-band top is the perfect cell's highest level, moved by HSE06's own step from its k-point to the true top, and the gap of 0.5 eV is HSE06's by our DFT code. The step from the perfect cell's highest filled level to the valence-band top is 0.26 eV, by two HSE06 runs in our DFT code on r²SCAN's structures: the perfect supercell at its one k-point, and the crystal's own cell on a k-mesh. Having only one k-point shifts that level, usually downwards through the exact exchange, and counting the step from it cancels that error.", "A carrier is widely spread in the hybrid. In so small a cell its exchange with itself and the size correction then make its level too deep, so that isn't settled. In our tests such acceptors came out 0.15 to 0.35 eV deeper than measured.", "As the Fermi level rises through the gap, the defect's charge goes from 0 to −1. (0/−1) isn't settled, and came out 0.20 eV above the valence-band top and 0.26 eV below the conduction-band bottom. No positive state was found to be stable in the gap.", "Counting from the valence-band top, the study from r²SCAN's energies, in the same gap, has (0/−1) shallow, about 0.024 eV from the valence-band top by a hydrogen-like model.", "At a charge of −1, it has 4 As at 2.35 Å, where Be had 4 As at 2.25 Å. At a charge of 0, with one unpaired electron and 46% of the atoms' spin on four As, it has 4 As at 2.35 to 2.38 Å, where Be had 4 As at 2.25 Å.", "At a charge of 0 a carrier has a wide orbital, which in so small a cell gains up to 0.13 eV too much by exchange with itself, so it may be bound that much less.", "The remaining notes are on the crystal's structure and ground state.", "In r²SCAN, a gap as narrow as this crystal's is often half the real one, or less."]}, "run_times": {"this_property": ["Our DFT code, r²SCAN single point, 2 runs (8 atoms): 6 s (75 k-points) and 9 s (245 k-points) on 4 vCPUs (AMD EPYC).", "Our DFT code, r²SCAN single point with band energies, 4 runs (8 atoms, 147 k-points): from 8 s (bands at 7 k-points) to 17 s (bands at 90 k-points) on 4 vCPUs (AMD EPYC), summing to 41 s.", "Our DFT code, HSE06 single point with band energies, 2 runs (8 atoms, 5×5×5 k-mesh, bands at 3 k-points): 78 to 80 s each on 16 vCPUs (AMD EPYC).", "Our DFT code, r²SCAN DFPT permittivity and Born charges with their ground state (8 atoms, 75 k-points): 11 min on 4 vCPUs (AMD EPYC).", "Our DFT code, r²SCAN DFPT Γ-point phonons with their ground state (8 atoms, 75 k-points): 7.8 min on 16 vCPUs (AMD EPYC).", "pydefect, finite-size charge corrections, 8 runs: 3 to 4 s each on 4 vCPUs (AMD EPYC), summing to 25 s.", "Our DFT code, HSE06 single point of the perfect supercell for the step to the valence-band top (48 atoms, 1 k-point): 20 s on 16 vCPUs (Intel Xeon).", "Our DFT code, HSE06 single point with band edges for the step to the valence-band top (8 atoms, 125 k-points): 10 s on 16 vCPUs (Intel Xeon).", "Its runs, timed or not, include those on the perfect crystal, and the semilocal search for the defect's structures."]}}